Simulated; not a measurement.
{"material": "amorphous Hf₂In₂O₇ on GaN", "family": "amorphous insulators on GaN and silicon carbide", "design": {"channel": "GaN", "host": "In", "guest": "Hf", "share": 0.5, "nitrogen": 0}, "what": "one cell of amorphous Hf₂In₂O₇", "formula": "Hf20In20O70", "method": "Quenched from the melt with the learned potential PET-MAD, which also gave the vibrations, and relaxed with its cell in r²SCAN (our DFT code). The gap with vibrations is from one snapshot, so its difference from the gap at rest is noisy. A gap is at Γ. It passes over one filled level for every 20 anions, and up to as many empty ones that are spread over fewer than ten atoms. The optical permittivity is from r²SCAN in VASP.", "check_against_measurements": {"summary": "Barriers for holes were compared with 18 photoemission values from three groups, mostly of simple oxides on GaN. A change of insulator within one group's values was 0.63 eV off, against 1.03 eV for predicting no change, but among the metal oxides alone it was hardly better than predicting no change. Barriers for electrons failed the same check (1.6 eV off, no better than no change), and oxynitrides, the interface's own dipole and the other properties are unchecked.", "properties": {"barrier for holes": {"bar": "missed, with an error in a change of 0.63 eV, where 0.5 was allowed and predicting no change gives 1.03", "least_change_taken_as_resolved": "0.65 eV"}}, "failed": {"barrier for electrons": "an error in a change of 1.63 eV, against a bar of 0.50 and 1.60 for predicting no change"}}, "known_limit": "Against 12 measured cases on GaN and SiC, ten of this method's conduction edges were within about 0.8 eV, as often high as low. MgO's was about 3 eV too low, and that of an oxide of Al and Ti 1.5 eV too high. So a change in the barrier for electrons between insulators was no better than predicting none.", "caveats": ["By our own rule, a cell is partly crystallised if its cations' strongest Bragg peak is over half a perfect crystal's. Glassy ones have 0.15 to 0.4 of it, and some lie between.", "The hybrid's gaps of these glasses can miss those of real films by about 2 eV either way. Silica's is 9.9 eV against a measured 8.9 (Afanas'ev and Stesmans, 2000), and MgO's barriers on GaN are 2.3 eV for holes and 0.1 for electrons, against a measured 1.2 and 2.8 (Supardan and colleagues, 2019)."], "quench_ps": 14.1, "partly_crystallised": false, "density_g_cm3": 8.052, "optical_permittivity_zz": 4.275, "gap_ev": {"r2scan": 2.807, "hse06": 3.838, "dielectric_dependent_pbe0": 4.427, "dielectric_dependent_pbe0_with_vibrations": 4.296}, "cations": {"Hf": {"anions_around": 6.25, "median_bond_angstrom": 2.094}, "In": {"anions_around": 5.3, "median_bond_angstrom": 2.137}}, "largest_force_left_ev_angstrom": 0.057, "structure_from_learned_potential": {"lattice_angstrom": [[11.308, 0.0, 0.0], [0.0, 11.308, 0.0], [0.0, 0.0, 11.308]], "sites_fractional": [["O", 0.6168, 0.0543, 0.6718], ["Hf", 0.1782, 0.8941, 0.4227], ["O", 0.306, 0.6667, 0.7984], ["O", 0.5344, 0.2038, 0.8922], ["Hf", 0.4531, 0.7899, 0.4148], ["O", 0.4536, 0.409, 0.8013], ["Hf", 0.7988, 0.9205, 0.4433], ["O", 0.4492, 0.9904, 0.4683], ["O", 0.2855, 0.0583, 0.05], ["In", 0.2045, 0.4453, 0.5565], ["O", 0.1003, 0.0386, 0.889], ["In", 0.4059, 0.2455, 0.7429], ["O", 0.391, 0.5109, 0.0037], ["In", 0.4475, 0.5771, 0.7318], ["O", 0.0394, 0.2495, 0.9391], ["O", 0.8636, 0.5345, 0.5451], ["O", 0.1224, 0.9576, 0.1818], ["In", 0.8568, 0.4076, 0.4232], ["Hf", 0.6706, 0.1842, 0.559], ["O", 0.983, 0.9645, 0.389], ["O", 0.8009, 0.9396, 0.2431], ["Hf", 0.9744, 0.8655, 0.2287], ["Hf", 0.2762, 0.9824, 0.8699], ["O", 0.3603, 0.6543, 0.3338], ["In", 0.308, 0.299, 0.2382], ["O", 0.6917, 0.4261, 0.8762], ["O", 0.1126, 0.5721, 0.9318], ["O", 0.7902, 0.6114, 0.7496], ["Hf", 0.3464, 0.1524, 0.4772], ["In", 0.9833, 0.6709, 0.498], ["O", 0.1467, 0.2429, 0.165], ["O", 0.2534, 0.8327, 0.967], ["In", 0.7274, 0.7513, 0.24], ["O", 0.3066, 0.4786, 0.2159], ["O", 0.2813, 0.3156, 0.4316], ["In", 0.9817, 0.5951, 0.794], ["O", 0.6362, 0.1339, 0.1652], ["In", 0.8709, 0.3296, 0.9161], ["O", 0.3306, 0.883, 0.3137], ["In", 0.7049, 0.5942, 0.9567], ["O", 0.8569, 0.0053, 0.8019], ["Hf", 0.7082, 0.0914, 0.8257], ["In", 0.4733, 0.1169, 0.0442], ["O", 0.4892, 0.9456, 0.1164], ["O", 0.3514, 0.0939, 0.6519], ["O", 0.0637, 0.8304, 0.5611], ["O", 0.8813, 0.6444, 0.9526], ["In", 0.2013, 0.7421, 0.6693], ["In", 0.0181, 0.9486, 0.7194], ["O", 0.1104, 0.543, 0.4342], ["O", 0.0578, 0.4865, 0.2217], ["O", 0.1015, 0.7615, 0.3291], ["O", 0.687, 0.7539, 0.0593], ["Hf", 0.4636, 0.5724, 0.1908], ["O", 0.7789, 0.1858, 0.9668], ["O", 0.7087, 0.3615, 0.5262], ["O", 0.1881, 0.0713, 0.4532], ["O", 0.9945, 0.7861, 0.799], ["O", 0.4902, 0.2633, 0.5703], ["O", 0.0399, 0.1232, 0.6572], ["O", 0.6236, 0.1783, 0.3892], ["O", 0.0957, 0.5939, 0.6498], ["O", 0.6292, 0.885, 0.3796], ["Hf", 0.0057, 0.5859, 0.0771], ["O", 0.2109, 0.9139, 0.7255], ["O", 0.7395, 0.2481, 0.7227], ["Hf", 0.276, 0.6473, 0.9734], ["In", 0.5129, 0.4374, 0.4986], ["Hf", 0.7893, 0.0609, 0.0988], ["O", 0.8632, 0.7611, 0.3779], ["O", 0.9125, 0.711, 0.1658], ["O", 0.8043, 0.3543, 0.2595], ["O", 0.5574, 0.6701, 0.8562], ["O", 0.4529, 0.9349, 0.8462], ["O", 0.5267, 0.4369, 0.3187], ["Hf", 0.7552, 0.4408, 0.6904], ["In", 0.8592, 0.8393, 0.9125], ["Hf", 0.1221, 0.2114, 0.7911], ["In", 0.4647, 0.9485, 0.6527], ["O", 0.6079, 0.5468, 0.6317], ["O", 0.7819, 0.8278, 0.5895], ["O", 0.9952, 0.29, 0.3869], ["O", 0.8193, 0.0901, 0.5086], ["O", 0.5697, 0.6825, 0.2973], ["O", 0.5196, 0.7777, 0.5973], ["O", 0.3697, 0.5282, 0.5704], ["O", 0.9175, 0.4265, 0.0625], ["O", 0.4628, 0.2929, 0.1106], ["Hf", 0.5202, 0.3904, 0.9647], ["Hf", 0.6758, 0.7306, 0.6868], ["Hf", 0.0951, 0.0959, 0.063], ["In", 0.0078, 0.1309, 0.4745], ["O", 0.4246, 0.7216, 0.0804], ["O", 0.2802, 0.1712, 0.8573], ["O", 0.9265, 0.9406, 0.053], ["O", 0.6061, 0.4969, 0.0915], ["O", 0.1682, 0.6714, 0.1252], ["O", 0.9377, 0.1537, 0.1489], ["Hf", 0.5556, 0.8355, 0.9667], ["Hf", 0.984, 0.3235, 0.2006], ["O", 0.69, 0.8361, 0.8268], ["O", 0.3926, 0.1469, 0.2996], ["Hf", 0.1941, 0.5986, 0.2895], ["In", 0.3042, 0.8853, 0.1364], ["In", 0.6263, 0.3027, 0.2462], ["In", 0.5412, 0.0324, 0.3012], ["O", 0.2127, 0.3252, 0.6904], ["O", 0.6708, 0.9889, 0.9781], ["O", 0.923, 0.4146, 0.7631], ["O", 0.297, 0.7998, 0.5194]]}, "structure_after_r2scan": {"lattice_angstrom": [[11.012, 0.292, -0.017], [0.292, 11.253, 0.103], [-0.017, 0.103, 11.636]], "sites_fractional": [["O", 0.6101, 0.0603, 0.6773], ["Hf", 0.1791, 0.8996, 0.4198], ["O", 0.2989, 0.6692, 0.8019], ["O", 0.5293, 0.1961, 0.8962], ["Hf", 0.4569, 0.7832, 0.4214], ["O", 0.4863, 0.3928, 0.784], ["Hf", 0.8063, 0.9131, 0.4403], ["O", 0.451, 0.0012, 0.4725], ["O", 0.283, 0.0625, 0.0433], ["In", 0.2008, 0.4566, 0.5536], ["O", 0.0909, 0.0408, 0.8899], ["In", 0.3963, 0.2483, 0.7386], ["O", 0.3859, 0.5001, 0.9594], ["In", 0.447, 0.5695, 0.7466], ["O", 0.0449, 0.2539, 0.9489], ["O", 0.8666, 0.5194, 0.5483], ["O", 0.1265, 0.9586, 0.1751], ["In", 0.838, 0.4159, 0.4151], ["Hf", 0.6679, 0.1814, 0.5609], ["O", 0.9844, 0.9679, 0.3768], ["O", 0.8007, 0.939, 0.242], ["Hf", 0.9821, 0.8627, 0.2234], ["Hf", 0.2707, 0.9838, 0.8704], ["O", 0.3619, 0.6463, 0.3481], ["In", 0.3033, 0.3093, 0.2351], ["O", 0.7006, 0.4292, 0.8804], ["O", 0.1127, 0.5611, 0.9396], ["O", 0.8081, 0.6009, 0.7453], ["Hf", 0.3403, 0.1639, 0.4764], ["In", 0.9686, 0.6744, 0.5173], ["O", 0.1449, 0.242, 0.1696], ["O", 0.2591, 0.8331, 0.9668], ["In", 0.728, 0.7561, 0.2388], ["O", 0.313, 0.4873, 0.2027], ["O", 0.2717, 0.3302, 0.4267], ["In", 0.9927, 0.5883, 0.8001], ["O", 0.6273, 0.12, 0.1685], ["In", 0.8694, 0.3315, 0.93], ["O", 0.3477, 0.8869, 0.3133], ["In", 0.7041, 0.5906, 0.9691], ["O", 0.8568, 0.0075, 0.8002], ["Hf", 0.7019, 0.1007, 0.826], ["In", 0.4678, 0.1138, 0.0474], ["O", 0.4865, 0.9322, 0.0936], ["O", 0.3425, 0.1063, 0.6431], ["O", 0.0619, 0.8418, 0.5563], ["O", 0.8807, 0.6507, 0.9512], ["In", 0.1991, 0.748, 0.6694], ["In", 0.0199, 0.9596, 0.7158], ["O", 0.1044, 0.561, 0.4322], ["O", 0.0601, 0.4818, 0.2242], ["O", 0.12, 0.7722, 0.3195], ["O", 0.6667, 0.7425, 0.069], ["Hf", 0.4761, 0.5717, 0.2105], ["O", 0.772, 0.1873, 0.9676], ["O", 0.7067, 0.3587, 0.5306], ["O", 0.1847, 0.077, 0.4488], ["O", 0.0112, 0.7855, 0.7924], ["O", 0.4861, 0.2635, 0.5619], ["O", 0.0366, 0.1374, 0.656], ["O", 0.6412, 0.1683, 0.3904], ["O", 0.0939, 0.5978, 0.6499], ["O", 0.6326, 0.8781, 0.3802], ["Hf", 0.0012, 0.5836, 0.0802], ["O", 0.2167, 0.9212, 0.7225], ["O", 0.7392, 0.2473, 0.7211], ["Hf", 0.2723, 0.6448, 0.9757], ["In", 0.5126, 0.4417, 0.5065], ["Hf", 0.7884, 0.0586, 0.0963], ["O", 0.8774, 0.7586, 0.3731], ["O", 0.9066, 0.7107, 0.1667], ["O", 0.7903, 0.3614, 0.2578], ["O", 0.5618, 0.6732, 0.8547], ["O", 0.4534, 0.9387, 0.8367], ["O", 0.5262, 0.4295, 0.3299], ["Hf", 0.7653, 0.4344, 0.6895], ["In", 0.8752, 0.8435, 0.9062], ["Hf", 0.1045, 0.2331, 0.7853], ["In", 0.4565, 0.953, 0.6504], ["O", 0.6139, 0.5495, 0.6398], ["O", 0.7966, 0.8029, 0.5798], ["O", 0.9819, 0.2889, 0.3854], ["O", 0.823, 0.0719, 0.5237], ["O", 0.5815, 0.6738, 0.3118], ["O", 0.5283, 0.784, 0.5973], ["O", 0.3685, 0.5329, 0.5834], ["O", 0.9061, 0.4307, 0.0714], ["O", 0.4608, 0.2921, 0.1076], ["Hf", 0.5226, 0.3823, 0.9591], ["Hf", 0.6824, 0.7243, 0.6888], ["Hf", 0.097, 0.1041, 0.0584], ["In", 0.0003, 0.1308, 0.4763], ["O", 0.4011, 0.6977, 0.1008], ["O", 0.2682, 0.1732, 0.8462], ["O", 0.9258, 0.9349, 0.0528], ["O", 0.5966, 0.4879, 0.0899], ["O", 0.1538, 0.674, 0.1234], ["O", 0.931, 0.1579, 0.1455], ["Hf", 0.5666, 0.8422, 0.9515], ["Hf", 0.9786, 0.3227, 0.2079], ["O", 0.704, 0.8304, 0.8229], ["O", 0.3962, 0.159, 0.3036], ["Hf", 0.1917, 0.6016, 0.2879], ["In", 0.307, 0.8767, 0.1372], ["In", 0.6177, 0.291, 0.2476], ["In", 0.5412, 0.0317, 0.3124], ["O", 0.2088, 0.3384, 0.6906], ["O", 0.6781, 0.9853, 0.9725], ["O", 0.9425, 0.3928, 0.7706], ["O", 0.3, 0.8051, 0.5211]]}, "run_times": ["r²SCAN and HSE06 on the channel's crystal in our DFT code (4 atoms): 11 s on 16 vCPUs (Intel Xeon).", "melt, quench and vibrations of the glass with PET-MAD, 6 runs (110 atoms): 1,872 to 2,342 s each on 4 vCPUs (AMD EPYC).", "r²SCAN relaxation of the glass in our DFT code, 6 runs (110 atoms): 226 to 699 s each on 16 vCPUs (Intel Xeon).", "levels of the glass in our DFT code, once with HSE06 and twice with dielectric-dependent PBE0, 6 runs (110 atoms): 588 to 1,916 s each on 16 vCPUs (AMD EPYC, Intel Xeon).", "melt and quench of the insulator on the channel with PET-MAD, 10 runs (287 atoms): 1,020 to 1,874 s each on 16 vCPUs (AMD EPYC, Intel Xeon).", "r²SCAN relaxation of the stack in our DFT code, 10 runs (377 atoms): 454 to 1,909 s each on 16 vCPUs (Intel Xeon)."]}